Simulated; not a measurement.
{"formula": "CdGaIBr4", "space_group": "C2/m", "property": "Bader charges", "method": {"name": "r²SCAN+rVV10, with Bader's analysis of the density", "program": "our DFT code", "known_error": "In our tests on over 100 crystals, our DFT code's and VASP's mean charges of an element differed by 0.01 e in the median, and by about 0.3 e at most, in perchlorates, where our DFT code's match a calculation with all the electrons."}, "notes": ["A Bader charge is not an oxidation state: in a salt it's usually smaller, and in an alloy it also counts how the atoms share the space.", "Our own script averages the atoms' charges, and gives any maximum of the density on a bond between two like atoms of a non-metal or metalloid to those atoms.", "The values leave out spin–orbit coupling.", "The remaining notes are on the crystal's structure and ground state.", "The gap of a halide in r²SCAN+rVV10 is typically 25 to 35% too narrow, by our tests."], "structure": {"cell": {"a": 15.269, "b": 7.74, "c": 9.584, "beta": 98.58}, "sites": [["Cd", "4i", 0.1024, 0, 0.0974], ["Ga", "4i", 0.3689, 0, 0.7254], ["I", "4i", 0.0579, 0, 0.801], ["Br", "4i", 0.3251, 0, 0.4883], ["Br", "4i", 0.4836, 0, 0.1915], ["Br", "8j", 0.2083, 0.2662, 0.1737]], "relaxed_in": "r²SCAN+rVV10", "starting_structure": "a calculated one from the Alexandria database"}, "values": {"mean_charges_e": {"Cd": 0.93, "Ga": 1.4, "I": -0.35, "Br": -0.5}, "mean_basin_volumes_Å3": {"Cd": 21.7, "Ga": 13.0, "I": 48.6, "Br": 40.9}}, "ground_state": {"method": "r²SCAN+rVV10", "program": "our DFT code", "energy_above_hull_meV_per_atom": 84, "magnetic_order": "none"}, "notes_on_the_results": {"notes": ["The basins leave out 12% of the cell, where the density is under 0.001 electrons per bohr³."]}, "run_times": {"this_property": ["Our DFT code, r²SCAN+rVV10 single point with Bader charges (14 atoms, 72 k-points): 23 s on 16 vCPUs (Intel Xeon)."]}}